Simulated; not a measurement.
{"material": "amorphous Hf₅₀Zr₂₇Al₁₃Nb₁₀ oxide", "nominal_atomic_percent": {"Al": 4.36, "Hf": 16.75, "Nb": 3.35, "O": 66.5, "Zr": 9.05}, "how_its_cells_were_made": "The learned potential PET-MAD-S 1.6 cooled 6 melts of about 101 atoms (starting temperature 4300 to 4500 K) at 94 to 99 K/ps, with its pressure corrected to DFT's, to 45% of their starting temperature, and then to 300 K in a few ps. VASP, in r²SCAN+rVV10 without spin, then relaxed each glass's atoms and volume at 0 K. Springs kept the hot anions from pairing. So fast a quench leaves more disorder than a real glass has, and the composition may really crystallise or unmix.", "cell": "Number 2 of 6. One cell's values scatter about the glass's.", "atoms_in_the_cell": {"Al": 4, "Hf": 17, "Nb": 4, "O": 68, "Zr": 9}, "structure": {"method": "A learned potential's quench, last relaxed in r²SCAN+rVV10 by our DFT code.", "cubic_cell_side_angstrom": 10.824, "positions_angstrom": {"Al": [[0.54, 3.78, 5.26], [9.4, 1.66, 6.67], [7.13, 9.11, 10.02], [0.3, 1.08, 8.98]], "Hf": [[10.32, 3.18, 0.55], [6.66, 1.0, 8.37], [6.94, 3.27, 2.51], [3.53, 2.43, 8.92], [3.91, 3.38, 4.36], [7.95, 8.3, 2.73], [10.61, 9.45, 6.47], [5.11, 5.88, 1.84], [9.03, 5.62, 3.74], [4.07, 7.58, 9.98], [0.61, 8.63, 9.72], [1.52, 6.6, 0.99], [10.03, 1.03, 3.6], [5.62, 4.46, 9.71], [5.81, 6.5, 4.91], [5.5, 9.22, 6.77], [8.24, 7.72, 7.51]], "Nb": [[8.52, 4.37, 7.19], [2.96, 10.14, 8.08], [3.49, 5.02, 7.22], [8.67, 6.38, 10.8]], "O": [[3.09, 2.05, 2.93], [10.75, 5.32, 4.68], [4.01, 6.84, 3.94], [10.42, 7.02, 10.8], [10.41, 2.54, 9.55], [4.8, 3.55, 7.87], [4.76, 4.85, 5.67], [6.23, 1.38, 1.44], [3.81, 10.24, 1.55], [8.03, 2.28, 7.61], [5.56, 8.63, 4.89], [1.04, 8.78, 1.1], [3.67, 3.89, 10.39], [1.15, 2.02, 0.86], [8.8, 8.86, 6.02], [2.56, 9.21, 3.82], [3.49, 7.04, 1.13], [4.59, 0.06, 4.02], [8.97, 4.61, 10.57], [6.83, 10.04, 2.95], [8.06, 6.39, 1.7], [3.64, 4.52, 2.55], [0.63, 8.02, 5.25], [2.29, 3.83, 7.99], [5.77, 2.28, 9.7], [0.46, 10.62, 4.94], [2.84, 6.69, 6.62], [9.35, 6.0, 7.5], [7.96, 4.69, 5.49], [3.16, 1.98, 5.53], [8.1, 9.01, 0.74], [2.74, 9.54, 10.01], [7.03, 9.52, 8.21], [6.08, 4.14, 0.94], [9.81, 7.43, 3.05], [5.44, 9.12, 10.55], [1.06, 4.59, 1.01], [7.7, 7.03, 4.35], [8.87, 3.99, 2.53], [4.61, 0.44, 8.67], [10.3, 0.48, 7.55], [1.44, 6.96, 2.91], [4.23, 8.59, 8.19], [7.25, 0.15, 10.2], [2.01, 7.11, 9.85], [3.56, 10.14, 6.34], [6.36, 7.25, 6.8], [5.92, 7.65, 2.43], [1.37, 9.16, 7.81], [6.27, 5.04, 3.38], [7.98, 1.54, 3.15], [0.44, 2.47, 4.14], [6.23, 0.34, 6.43], [9.54, 1.5, 1.35], [0.34, 10.62, 10.18], [3.35, 1.44, 0.03], [2.22, 4.46, 5.29], [9.41, 9.97, 2.86], [10.2, 3.27, 6.56], [2.02, 1.06, 8.43], [7.18, 4.72, 8.44], [5.78, 2.55, 4.09], [5.6, 6.31, 10.72], [4.32, 5.9, 8.7], [9.88, 8.59, 8.42], [1.05, 0.13, 2.65], [7.69, 7.42, 9.53], [8.82, 0.9, 5.26]], "Zr": [[4.45, 8.97, 3.15], [1.88, 10.82, 0.82], [2.73, 3.21, 1.25], [1.97, 6.55, 4.8], [5.05, 0.34, 0.17], [2.57, 0.52, 4.3], [8.0, 0.24, 1.41], [0.51, 8.89, 3.23], [6.52, 0.67, 4.42]]}}, "density": {"method": "The volume that VASP's r²SCAN+rVV10 gave after the learned potential's quench.", "known_error": "It was 4% from the measured density (root mean square) in 45 oxide glasses and dense films.", "g_per_cm3": 7.1}, "thermal_conductivity": {"method": "Calculated by the harmonic theory of Allen and Feldman, in r²SCAN+rVV10 without spin, by our plane-wave PAW DFT code. That relaxed the cell's atoms again at its volume, to 0.003 eV/Å, and found its force constants by perturbation theory, at 500 eV and Γ. They were interpolated to 4×4×4 wavevectors, with the long-ranged forces of the Born charges. A mode's diffusivity sums its couplings to the others by the heat flux, and we gave that sum's delta function a Gaussian's standard deviation of 1.1 meV, which is four spacings of the lower half of the modes. The modes have Bose–Einstein statistics, and the structure is frozen at every temperature. Anharmonicity, the long free paths of sound waves, any electrons' heat and a film's interfaces are left out.", "known_error": "It usually reads low, and it failed its check on films. For about 55 bulk oxide glasses at room temperature, it gave a median 0.8 of the measured value, and 0.65 to 1.1 for eight in ten. About a quarter of those were measured as diffusivities, which we multiplied by our own heat capacities. For 19 oxide and nitride films the median was 0.8 too, but that range was 0.5 to 1.6, and it predicted the changes between one laboratory's films no better than assuming none. In–Zn and In–Ga–Zn oxides read 0.45 to 0.75, and no oxide of Hf or Zr could be checked. Other temperatures are nearly unchecked, and the cold values can be much lower still, as Si₃N₄'s was at 100 K.", "at_300_k_w_per_m_k": 0.826, "along_x_y_and_z_at_300_k_w_per_m_k": [0.797, 0.899, 0.782], "by_temperature_w_per_m_k": {"100 K": 0.381, "150 K": 0.542, "200 K": 0.666, "250 K": 0.759, "300 K": 0.826, "400 K": 0.912, "500 K": 0.961, "600 K": 0.991}}, "dielectric_response": {"method": "Perturbation theory in r²SCAN+rVV10 by our DFT code, on a shifted 2×2×2 mesh, with the ions' part from the harmonic modes at Γ. One soft mode can dominate that part in a cell.", "known_error": "These weren't themselves checked against measurements. In 356 oxide cells both constants were a median 2% above those of a method in VASP, whose static constant erred by about 25% against measured oxides. That one was 1.6 to 1.8 times too high for five of nine films with much La or Zr, and only 0.4 to 0.6 of the four highest measured constants, those of Nb₂O₅, SrTa₂O₆, LaLuO₃ and a bismuth borate.", "electronic_dielectric_constant": 4.32, "static_dielectric_constant": 16.7, "mean_born_charges_e": {"Al": 2.97, "Hf": 4.99, "Nb": 5.47, "O": -2.41, "Zr": 5.04}}, "run_times": ["r²SCAN+rVV10 relaxation, perturbation theory with a field and Allen–Feldman sums in our DFT code (102 atoms): 786 s on 16 vCPUs (AMD EPYC)."]}